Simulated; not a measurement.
{"formula": "SrMgCu4", "space_group": "F-43m", "property": "relaxed structure and formation energy", "method": {"name": "r²SCAN", "program": "dft", "known_error": "On alloys and other crystals with few anions or none in our tests, it missed measured formation enthalpies by 0.05 eV per atom and volumes by 1.5% on average. Its competing phases and elements may have used any of our builds. Put on one zero, their energies agreed within 0.13 meV per atom in nine of ten, but about one magnetic run in fifty ended in another state."}, "notes": ["A learned potential took the relaxation's first steps, and DFT finished it. No distortion of lower symmetry was looked for, except any that an order of spins or orbitals brings, so the crystal may be unstable against one.", "The hull is built from a list of measured and predicted phases of these elements, in the same method. Most of those were relaxed by a learned potential and then loosely by DFT, which in a few left the potential's cell as it was.", "In our tests the cohesive energies of 22 transition metals missed by 0.4 eV per atom on average, and a compound carries its elements' errors in proportion.", "The states at the Fermi level are averaged over about 0.1 eV.", "The formation energy is relative to fcc Sr (ferromagnetic in r²SCAN, unlike the real metal; the moments lower that metal by about 8 meV per Sr atom), hcp Mg and fcc Cu.", "Our list of phases has no other structure of this formula, so none was compared."], "structure": {"cell": {"a": 7.349}, "sites": [["Sr", "4a", 0, 0, 0], ["Mg", "4c", 0.25, 0.25, 0.25], ["Cu", "16e", 0.6228, 0.6228, 0.6228]], "relaxed_in": "r²SCAN", "before_relaxation": {"source": "a calculated one from the Alexandria database", "space_group": "F-43m", "cell": {"a": 7.427}, "sites": [["Sr", "4a", 0, 0, 0], ["Mg", "4c", 0.25, 0.25, 0.25], ["Cu", "16e", 0.6231, 0.6231, 0.6231]]}}, "values": {"formation_energy_eV_per_atom": -0.008, "energy_above_hull_meV_per_atom": 89, "cohesive_energy_eV_per_atom": 3.19, "band_gap_eV": 0.0, "states_at_fermi_level_per_eV_per_atom": 0.68, "unenhanced_sommerfeld_coefficient_mJ_per_K2_per_mol_of_atoms": 1.6, "density_g_per_cm3": 6.13, "volume_Å3_per_atom": 16.54, "magnetic_order": "none", "dimensions_of_bonding": 3, "is_polar": false, "nearest_neighbours_Å": {"Cu–Cu": 2.55, "Mg–Cu": 3.04, "Sr–Cu": 3.05}, "neighbours": {"Sr": "12 Cu at 3.05 Å and 4 Mg at 3.18 Å", "Mg": "12 Cu at 3.04 Å and 4 Sr at 3.18 Å", "Cu": "6 Cu (3 at 2.55 and 3 at 2.64 Å), 3 Mg at 3.04 Å and 3 Sr at 3.05 Å [icosahedron]"}, "lowest_mixture_of_other_formulas": [{"formula": "MgCu2", "space_group": "Fd-3m", "share_of_atoms": 0.5, "formation_energy_eV_per_atom": -0.126, "structure_is_from": "the Materials Project"}, {"formula": "SrCu3", "space_group": "R-3m", "share_of_atoms": 0.333, "formation_energy_eV_per_atom": -0.062, "structure_is_from": "OQMD"}, {"formula": "SrCu", "space_group": "P6_3/mmc", "share_of_atoms": 0.167, "formation_energy_eV_per_atom": -0.076, "structure_is_from": "the Materials Project"}], "energy_above_that_mixture_meV_per_atom": 89}, "notes_on_the_results": {"notes": ["No lower state came from starting with parallel spins. The first, coarse run had moments, which died in the relaxation."]}, "run_times": {"relaxation_and_ground_state": ["The learned potential PET-MAD, first guess at the structure, which DFT may not use (6 atoms): 9 s on 4 vCPUs (AMD EPYC).", "r²SCAN single point, 5 runs (6 atoms): from 5 s (7×7×7 k-mesh, light settings) to 11 s (5×5×5 k-mesh, spin-polarised) on 4 vCPUs (Intel Xeon), summing to 44 s.", "r²SCAN relaxation, 2 runs (6 atoms, 7×7×7 k-mesh, spin-polarised, 4 steps): 17 to 21 s each on 4 vCPUs (Intel Xeon).", "r²SCAN single point with band energies (6 atoms, 432 k-points, bands at 96 k-points): 16 s on 4 vCPUs (Intel Xeon).", "Together these used 7.1 vCPU-minutes."]}}